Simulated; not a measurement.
{"formula": "Sr3Ga2", "space_group": "I4/mmm", "property": "relaxed structure and formation energy", "method": {"name": "r²SCAN+rVV10", "program": "dft", "known_error": "On layered crystals in our tests, it missed measured formation enthalpies by 0.08 eV per atom and volumes by 1.9% on average. Its competing phases and elements may have used any of our builds. Put on one zero, their energies agreed within 0.13 meV per atom in nine of ten, but about one magnetic run in fifty ended in another state."}, "notes": ["A learned potential took the relaxation's first steps, and DFT finished it. No distortion of lower symmetry was looked for, except any that an order of spins or orbitals brings, so the crystal may be unstable against one.", "The hull is built from a list of measured and predicted phases of these elements, in the same method. Most of those were relaxed by a learned potential and then loosely by DFT, which in a few left the potential's cell as it was.", "The states at the Fermi level are averaged over about 0.1 eV.", "A label such as Sr1 counts that element's sites, in the structure's order."], "caution": "Some of these results are doubtful; see the notes after them.", "structure": {"cell": {"a": 3.896, "c": 22.191}, "sites": [["Sr", "2a", 0, 0, 0], ["Sr", "4e", 0, 0, 0.1705], ["Ga", "4e", 0, 0, 0.4113]], "relaxed_in": "r²SCAN+rVV10", "before_relaxation": {"source": "a calculated one from the Alexandria database", "space_group": "I4/mmm", "cell": {"a": 3.96, "c": 21.839}, "sites": [["Sr", "2a", 0, 0, 0], ["Sr", "4e", 0, 0, 0.1717], ["Ga", "4e", 0, 0, 0.4112]]}}, "values": {"formation_energy_eV_per_atom": -0.346, "energy_above_hull_meV_per_atom": 68, "cohesive_energy_eV_per_atom": 2.73, "band_gap_eV": 0.0, "states_at_fermi_level_per_eV_per_atom": 0.39, "unenhanced_sommerfeld_coefficient_mJ_per_K2_per_mol_of_atoms": 0.91, "density_g_per_cm3": 3.97, "volume_Å3_per_atom": 33.68, "magnetic_order": "antiferromagnetic", "kind_of_order_is_decided_in_this_method": true, "net_moment_μB_per_formula_unit": 0.0, "dimensions_of_bonding": 2, "is_polar": false, "nearest_neighbours_Å": {"Sr–Ga": 3.3}, "neighbours": {"Sr1": "8 Ga at 3.39 Å and 6 Sr (2 at 3.78 and 4 at 3.90 Å)", "Sr2": "4 Ga at 3.30 Å and 5 Sr (1 at 3.78 and 4 at 3.90 Å)", "Ga": "8 Sr (4 at 3.30 and 4 at 3.39 Å) [cube]"}, "shortest_distances_of_other_pairs_Å": {"Ga–Ga": 3.9}, "lowest_mixture_of_other_formulas": [{"formula": "Sr8Ga7", "space_group": "P2_13", "share_of_atoms": 0.857, "formation_energy_eV_per_atom": -0.483, "structure_is_from": "the Materials Project"}, {"formula": "Sr", "share_of_atoms": 0.143}], "energy_above_that_mixture_meV_per_atom": 68}, "notes_on_the_results": {"notes": ["The strongest bonds, judged by their lengths, form layers, and the shortest contact between those is Sr–Sr at 4.48 Å.", "The formation energy is relative to fcc Sr (ferromagnetic in r²SCAN+rVV10, unlike the real metal; the moments lower that metal by about 8 meV per Sr atom) and α-Ga.", "Another structure of this formula, one built by analogy with a form of Eu₃Ga₂, in space group C2/c, lies 48 meV per atom below the crystal. That structure has a formation energy of −0.394 eV per atom and 32.0 Å³ per atom, and is listed with 10 atoms in its primitive cell. On its own mesh of k-points, that structure's gap is zero in r²SCAN+rVV10.", "Only some starts reach its moments, and DFT often gives such a metal moments that the real one lacks, so this one's may not be real.", "The Sr–Sr contact of 4.48 Å isn't counted as a bond, but is at most 5% longer than the bonds in Sr metal, so the crystal's bonding may well be three-dimensional after all."]}, "run_times": {"relaxation_and_ground_state": ["The learned potential PET-MAD, first guess at the structure, which DFT may not use (5 atoms): 10 s on 4 vCPUs (Intel Xeon).", "r²SCAN+rVV10 single point, 8 runs: from 7 s (5 atoms, 200 k-points, light settings) to 41 s (10 atoms, 100 k-points, spin-polarised, light settings) on 4 vCPUs (Intel Xeon), summing to 2.2 min.", "r²SCAN+rVV10 single point, 4 runs (10 atoms, 100 k-points, spin-polarised, light settings): 6 to 13 s each on 16 vCPUs, summing to 37 s.", "r²SCAN+rVV10 relaxation, 5 runs: from 6 s (5 atoms, 675 k-points, 4 steps) to 24 s (10 atoms, 400 k-points, spin-polarised, 3 steps) on 16 vCPUs (AMD EPYC), summing to 69 s.", "r²SCAN+rVV10 single point with band energies (10 atoms, 400 k-points, bands at 116 k-points, spin-polarised): 24 s on 16 vCPUs (AMD EPYC).", "Together these used 44 vCPU-minutes."]}}